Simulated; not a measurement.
{"fragment": "Ru(PhEt)(chd)", "formula": "RuC14H18", "covered_by": "H*, 16 in the cell, or 10.1 a nm²", "abbreviations": {"PhEt": "ethylbenzene, C8H10", "chd": "1,3-cyclohexadiene, C6H8"}, "face": "Ru(0001)", "about": "Part of a network of reactions for the thermal atomic layer deposition of Ru on itself. The slab was cut from the crystal at rev-vdW-DF2's lattice (a = 2.711, c = 4.276 Å), and is 6.4 Å thick, with its lowest 50% of atoms held. In rev-vdW-DF2's tests of this slab with Cl, CO and an adatom, a finer k-mesh than the energies' moved an energy of adsorption by up to 0.01 eV (0.5%), a wider cell (where the site was the same) by 0.01 eV (0.6%), and more held layers by 0.07 eV (3.3%), where the percentages are of those energies' mean size.", "method": "Plane-wave PAW DFT in our DFT code. rev-vdW-DF2 made the structures and vibrations, from starts that learned potentials proposed, and r²SCAN+rVV10, optB88-vdW and RPBE are single points on those structures. optB88-vdW is close kin to rev-vdW-DF2, so their agreement shows little. RPBE has no dispersion, so it binds large fragments too weakly, to the slab and to each other. A star marks what is adsorbed. Energies are electronic, with no zero-point energy unless they say so. PET-MAD ran with D3 dispersion. The slab is Ru100, with its lowest 50 atoms held, in a cell of 1.59 nm² by 27.5 Å, with a dipole correction. Its k-mesh is 2×2 shifted for structures and 3×3 shifted for energies, which are extrapolated from a Gaussian smearing of 0.2 eV. Each energy had a search for lower electronic states. rev-vdW-DF2's also tested for a magnet, and the other methods have spin only where it found one. In a bond or a structure the slab's atoms are marked (s) and the layer's (l), and z is from the slab's highest atom under the layer alone. Atoms count as bonded within 1.22 times the sum of their covalent radii plus 0.1 Å, and hollows of different stacking aren't told apart. Wavenumbers are with the slab held still, so by the reduced mass the stretch of a bond to one of its atoms is too low, by up to about half where that atom is much the lighter. The layer is held still too, so the stretch of a heavy atom's bond to one of its light atoms can be several times too low. The layer's copies are spectators, and whatever the equation names is added to them. Every structure has that same count, which stay whole on the slab but are arranged anew, and its energy is taken against the layer alone, as its own search arranged it, which needn't be the lowest way. What is added can squeeze the spectators into the rest of a small cell, which can cost more than on a wide face at this coverage. Only a metal atom that is added, bare or in a complex, may bond to spectators, and not if one of its ligands is their like. Any other bond to one counts as another species, and so as another step. Whether such a layer would form, or last at a process's temperature, isn't tested here.", "the_layer_alone_in_rev-vdW-DF2": {"copies_by_their_bonds": {"H to 3 Ru": 16}}, "known_errors": ["Against 9 binding energies of H, O and small molecules on Ru, Rh and Ir, derived from measurements, the mean absolute error was 0.33 eV (29% of the mean size) in rev-vdW-DF2, 0.49 (43%) in r²SCAN+rVV10, 0.33 (29%) in optB88-vdW and 0.29 (25%) in RPBE. In rev-vdW-DF2, all of them were too strong. RPBE's error is mostly that of NH₃ and two alkanes, which it binds too weakly or not at all. In rev-vdW-DF2, 7 differences between them of over 0.2 eV (0.61 on average) were 25% off, and 100% had the right sign. So rev-vdW-DF2 missed our pass mark (0.2 eV and 25%, with differences under 50% off and 85% right in sign). Trends between faces are barely tested. No measured case had a halogen, a precursor or a large ligand, or was on Mo or a compound.", "In all 26 whole reactions that were checked against tabulated enthalpies (of metal halides, carbonyls and RuO₄), all four methods put the way from the gaseous precursor to the film too far uphill, by a mean 1.6 to 1.9 eV a molecule (47% to 57% of the mean size). Their spread doesn't show this error, and how it's shared among the steps is unknown.", "That check is of clean faces. Among spectators only two values were checked, water's binding among O on Ru and CO's barrier to burning among O on Rh (with 0.44 of a layer, against the measured 0.5), and the mean absolute error was 0.18 eV (20% of the mean size) in rev-vdW-DF2, 0.33 (37%) in r²SCAN+rVV10, 0.18 (21%) in optB88-vdW and 0.27 (30%) in RPBE. These are too few for a pass.", "A lower arrangement may exist. A fragment that is no step's reactant has seldom had such a start.", "Of 161 random states and tops on covered faces, a search twice as long from another seed found one lower by over 0.1 eV for 29 (18%), by 1.12 eV at most, and only a higher one for 25. It found one for 1 of the 2 that had none.", "In 14 random cases with no spin in the narrower cells, VASP's r²SCAN+rVV10 gave the saddles' heights over their two ends within 0.008 eV of this program's on average (1.0% of their mean size), and 0.04 eV at worst."], "search": "The learned potential PET-MAD relaxed 56 starts, and then 32 changes to the lowest. The starts brought the free molecule down onto the layer or into a hole in it, or took its poses from the clean face, so a lower form may lie behind a barrier. Another learned potential relaxed the lowest again. DFT relaxed 5 of the proposed structures.", "reaction": "Ru(PhEt)(chd)(g) → Ru(PhEt)(chd)*", "its_energy_eV": {"covered": {"rev-vdW-DF2": -1.58, "r²SCAN+rVV10": -2.01, "optB88-vdW": -1.52, "RPBE": 0.78, "range": "2.79 eV, 189% of their mean size (0.49 eV without RPBE)", "signs": "differ, but only by RPBE's"}, "clean": {"rev-vdW-DF2": -1.94, "r²SCAN+rVV10": -2.39, "optB88-vdW": -1.85, "RPBE": 0.39}}, "rise_from_the_clean_face_eV": {"rev-vdW-DF2": 0.36, "r²SCAN+rVV10": 0.38, "optB88-vdW": 0.32, "RPBE": 0.39, "range": "0.07 eV, 19% of their mean size (0.06 eV without RPBE)", "signs": "agree"}, "in_rev-vdW-DF2": {"bonded": "C to 1 Ru (×4)", "bonded_on_the_clean_face": "C to 1 Ru (×4)", "bonds_to_the_slab_Å": {"C10–Ru(s)": [2.28], "C12–Ru(s)": [2.47], "C14–Ru(s)": [2.23], "C18–Ru(s)": [2.32]}, "own_bonds_Å": {"C2–C6": 1.52, "Ru1–C9": 2.12, "C6–C9": 1.5, "Ru1–C10": 2.33, "C9–C10": 1.46, "Ru1–C12": 2.31, "C10–C12": 1.46, "Ru1–C14": 2.26, "C12–C14": 1.46, "Ru1–C16": 2.27, "C14–C16": 1.46, "Ru1–C18": 2.32, "C9–C18": 1.47, "C16–C18": 1.46, "Ru1–C20": 2.13, "Ru1–C22": 2.13, "C20–C22": 1.43, "Ru1–C24": 2.14, "C22–C24": 1.44, "C24–C26": 1.52, "C26–C29": 1.54, "Ru1–C32": 2.15, "C20–C32": 1.44, "C29–C32": 1.52}, "bader_charge_e": -0.03, "bader_charges_e": {"Ru1": 0.66, "C2": 0.03, "C6": 0.04, "C9": -0.06, "C10": -0.16, "C12": -0.17, "C14": -0.2, "C16": -0.16, "C18": -0.16, "C20": -0.1, "C22": -0.1, "C24": -0.1, "C26": 0.06, "C29": 0.06, "C32": -0.11}, "work_function_eV": {"the_layer_alone": 5.28, "with_it": 3.99}, "wavenumbers_cm-1": "35 38 57 62 65 84 96 117 121 138 159 184 209 229 263 275 296 369 391 398 402 430 442 469 500 515 535 557 569 613 692 714 726 782 801 809 819 829 846 862 865 871 885 891 918 941 947 966 984 994 1005 1033 1046 1051 1076 1090 1094 1123 1143 1164 1202 1221 1233 1239 1274 1290 1298 1311 1328 1350 1358 1360 1381 1385 1399 1411 1416 1434 1438 1445 1450 2558 2897 2911 2932 2942 2954 2973 2997 3001 3019 3027 3028 3045 3057 3063 3065 3079 3081", "to_the_nearest_spectators_Å": ["H17–H(l) 2.41", "H13–H(l) 2.50", "H17–H(l) 2.52"], "structure_Å": "Ru1 0.00 0.00 4.02; C2 -2.63 2.86 3.57; H3 -3.64 3.24 3.78; H4 -2.06 2.86 4.51; H5 -2.16 3.57 2.87; C6 -2.72 1.46 2.97; H7 -3.31 0.79 3.61; H8 -3.34 1.53 2.03; C9 -1.42 0.78 2.65; C10 -0.23 1.54 2.28; H11 -0.17 2.59 2.58; C12 1.04 0.82 2.12; H13 1.96 1.38 2.30; C14 1.10 -0.64 2.14; H15 2.03 -1.15 2.40; C16 -0.17 -1.35 2.20; H17 -0.16 -2.43 2.38; C18 -1.44 -0.64 2.32; H19 -2.31 -1.23 2.63; C20 -0.16 0.97 5.91; H21 -0.64 1.95 6.02; C22 -0.93 -0.23 5.92; H23 -2.02 -0.21 6.03; C24 -0.18 -1.42 5.61; H25 -0.76 -2.33 5.41; C26 1.19 -1.64 6.22; H27 1.71 -2.44 5.67; H28 1.08 -2.00 7.26; C29 2.03 -0.34 6.18; H30 2.37 -0.06 7.20; H31 2.94 -0.49 5.58; C32 1.23 0.80 5.58; H33 1.79 1.72 5.37; Ru(s) -0.05 1.52 0.01; Ru(s) 1.31 -0.86 -0.07; Ru(s) -1.43 -0.86 0.01; H(l) -1.43 -3.97 1.02; H(l) 4.00 0.68 1.02; H(l) 1.33 -3.96 1.03"}, "run_times": ["a search for a fragment's layers with the learned potential PET-MAD (138 atoms): 2,236 s on 16 vCPUs (AMD EPYC).", "anneals by molecular dynamics, and relaxations with a learned potential, and not DFT (116 atoms): 110 s on one shared H100.", "relaxations with a learned potential, and not DFT, 2 runs (116 to 149 atoms): 1 to 2 s each on one shared H100.", "rev-vdW-DF2 relaxation of a slab in our DFT code, 10 runs (116 to 149 atoms): 65 to 3,153 s each on 16 vCPUs (AMD EPYC, Intel Xeon).", "rev-vdW-DF2 single point on a slab in our DFT code, with a search for lower electronic states, 4 runs (116 to 149 atoms): 39 to 1,479 s each on 16 vCPUs (AMD EPYC).", "a search for a fragment's poses with the learned potential PET-MAD (133 atoms): 677 s on 16 vCPUs (AMD EPYC).", "a search for a fragment's poses among spectators with the learned potential PET-MAD, 2 runs (149 atoms): 552 to 575 s each on 16 vCPUs (AMD EPYC).", "r²SCAN+rVV10 single point on a slab in our DFT code, with a search for lower electronic states, 2 runs (116 to 149 atoms): 326 to 526 s each on 16 vCPUs (AMD EPYC).", "optB88-vdW single point on a slab in our DFT code, with a search for lower electronic states, 2 runs (116 to 149 atoms): 128 to 232 s each on 16 vCPUs (AMD EPYC).", "RPBE single point on a slab in our DFT code, with a search for lower electronic states, 2 runs (116 to 149 atoms): 71 to 123 s each on 16 vCPUs (AMD EPYC).", "rev-vdW-DF2 force constants of an adsorbate by finite differences in our DFT code, 6 runs (149 atoms): 1,264 to 2,149 s each on 16 vCPUs (AMD EPYC)."]}